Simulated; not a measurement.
{"formula": "Rb2NaNiF6", "space_group": "I4/mmm", "property": "magnetic ordering temperature, exchange couplings and magnons", "method": {"name": "r²SCAN+U (U = 2.4 eV on Ni) fit to collinear orders' energies, with a classical Monte Carlo", "program": "The DFT code and UppASD 6.0.2", "known_error": "On oxides and fluorides with a U it was mostly too low, and came within a quarter of the measured ordering temperature for 7 of 9 in our first test but only 1 of 11 in a second, where it gave 0.1 to 2 times the measured one, and it was far too high for a ferromagnetic iodide."}, "notes": ["These values belong to the calculated collinear order, which may well not be the real one, and another order would have others.", "The couplings are from the energies of collinear orders, with the relaxed crystal held. 14 runs were made, in cells of up to 40 atoms. The k-meshes have 32 to 72 points.", "The model leaves out anisotropy, which can hold a collinear order against a small gain.", "The Curie–Weiss temperature is much rougher than an ordering temperature, and can have the wrong sign where couplings compete.", "A coupling's neighbours are the number of such pairs that an atom of its first site has, on average.", "With the same couplings, quantum spins S would have mean-field and Curie–Weiss temperatures (S + 1)/S times as large as these classical ones.", "With a U the couplings and magnons may still be too strong. Classical spins order too low, which can hide that in the temperature.", "The remaining notes are on the crystal's structure and ground state.", "In our tests on five chlorides and bromides, the gap in r²SCAN with a U was up to 1.5 eV too narrow. We have tested no fluoride, whose gap may be several eV too narrow.", "r²SCAN+U can choose the wrong magnetic order, or give one to a crystal that really has none.", "With a U, an order of the d orbitals can distort a crystal far more than it really does."], "caution": "Some of these results are doubtful; see the notes after them.", "structure": {"cell": {"a": 5.941, "c": 8.189}, "sites": [["Rb", "4d", 0, 0.5, 0.25], ["Na", "2a", 0, 0, 0], ["Ni", "2b", 0, 0, 0.5], ["F", "4e", 0, 0, 0.2813], ["F", "8h", 0.2702, 0.2702, 0]], "relaxed_in": "r²SCAN+U (U = 2.4 eV on Ni)", "starting_structure": "a calculated one from the Materials Project"}, "values": {"curie_temperature_K": null, "mean_field_temperature_K": null, "curie_weiss_temperature_K": 1.1, "model_keeps_the_order": false, "magnon_bandwidth_meV": null, "mean_spins_with_what_they_induce_μB": {"Ni": 1.0}, "chief_couplings": [{"pair": "Ni–Ni", "distance_Å": 5.87, "neighbours": 8, "J_meV": 0.12}, {"pair": "Ni–Ni", "distance_Å": 5.94, "neighbours": 4, "J_meV": -0.17}, {"pair": "Ni–Ni", "distance_Å": 8.4, "neighbours": 4, "J_meV": 0.0}]}, "ground_state": {"method": "r²SCAN+U", "program": "dft", "energy_above_hull_meV_per_atom": 0, "magnetic_order": "ferromagnetic", "kind_of_order_is_decided_in_this_method": false}, "notes_on_the_results": {"notes": ["They are fitted to E = −Σ J e·e over pairs of unit vectors, so a positive J favours parallel spins. There are 4 couplings, out to 8.4 Å, which take in those of longer bonds. Of the couplings, 1 is too small to tell from none, and taken as none. The fit misses the energies by 0.00 meV per spin, where those energies span 1.2 meV per spin. One of the orders lies 0.22 meV per spin below the calculated order.", "All of one atom's couplings add up to: Ni +0.27 meV.", "Cooled in UppASD, the model ends in a spiral or canted state, 0.21 meV per spin below this order. That gain is 61.2% of the cooled state's energy. In that state the Ni–Ni pairs at 5.87 Å that are parallel in this order have a mean cosine of 0.00, and the Ni–Ni pairs at 5.94 Å that are parallel in this order have a mean cosine of −1.00.", "In a classical Monte Carlo (UppASD) the cooled state orders at 1.1 K, against 2.7 K in mean field. Since that state isn't the collinear order that was calculated, neither of its temperatures is given as a value. In one direction its order has next to no stiffness, since its layers or chains are hardly coupled or since couplings cancel, and a lone layer or chain of such spins never quite orders. So the Monte Carlo's figure is only an estimate: the temperature at which the order spreads across the finite sample that was simulated, or across one of its layers. Whether and where the real crystal orders would depend on its anisotropy and on quantum fluctuations, which are left out.", "The remaining notes are on the crystal's structure and ground state.", "The crystal's relaxation began in space group Fm-3m with 10 atoms in the primitive cell, and didn't keep that symmetry.", "The magnetic order is undecided, since the lowest states are too close to rank with confidence.", "The gap depends on the order: in r²SCAN+U and on the same k-points, another state, with opposed spins and no net moment, has a gap that is 0.23 eV wider."]}, "run_times": {"this_property": ["r²SCAN+U single point, 10 runs (spin-polarised): from 10 s (20 atoms, 64 k-points) to 23 s (40 atoms, 32 k-points) on 16 vCPUs (AMD EPYC), summing to 2.8 min.", "r²SCAN+U single point, 4 runs (20 atoms, spin-polarised): from 17 s (64 k-points) to 23 s (72 k-points) on 4 vCPUs (AMD EPYC), summing to 80 s.", "UppASD, classical Heisenberg Monte Carlo temperature scan with the model's ground state (1 spin and 8 couplings per cell, supercells of some thousands of spins): 48 s on 16 vCPUs (AMD EPYC).", "Together these used 62 vCPU-minutes."]}}